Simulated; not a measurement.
{"formula": "HfCl4", "space_group": "P2/c", "property": "phonon spectrum", "method": {"name": "harmonic phonons by finite displacements in r²SCAN+rVV10", "program": "The DFT code for the forces and phonopy 4.13 for the interpolation, with our own scripts for the force constants and sums", "known_error": "In our tests of r²SCAN on insulators without moments, the highest optical frequency at Γ, without any longitudinal shift, was typically 1.3% from the measured one (91 crystals) and the entropy at 298 K 1.2% (62), with nine in ten within about 6 and 4%, but one soft polar mode was 30% too low."}, "notes": ["The force constants are from frozen waves at 8 distinct wavevectors, on a superlattice that is at least 12 Å across.", "The LO–TO splitting is from Born charges and ε∞ found by perturbation theory with r²SCAN.", "The optical frequencies at Γ are without the shift of the longitudinal modes.", "The sums over the modes are given whether or not the crystal survives to each temperature, and leave out anharmonicity and thermal expansion.", "An instability between the calculated wavevectors could be missed, as could a weak one to a uniform strain.", "The Debye temperature is that of a Debye spectrum with the same mean frequency, and can lie far from the usual one, which rests on the sound waves.", "Wavevectors q are in the reciprocal axes of the conventional cell.", "The values leave out spin–orbit coupling.", "The remaining notes are on the crystal's structure and ground state.", "The gap of a halide in r²SCAN+rVV10 is typically 25 to 35% too narrow, by our tests."], "caution": "Some of these results are doubtful; see the notes after them.", "structure": {"cell": {"a": 6.282, "b": 7.313, "c": 6.172, "beta": 108.92}, "sites": [["Hf", "2e", 0, 0.1646, 0.25], ["Cl", "4g", 0.2292, 0.1094, 0.9966], ["Cl", "4g", 0.2557, 0.3661, 0.4829]], "relaxed_in": "r²SCAN+rVV10", "starting_structure": "a measured one from the Crystallography Open Database"}, "values": {"has_imaginary_modes": false, "highest_frequency_cm-1": 399, "optical_frequencies_at_gamma_cm-1": [43, 57, 74, 83, 88, 92, 93, 98, 111, 119, 126, 128, 129, 148, 161, 198, 215, 223, 230, 266, 289, 290, 298, 370, 371, 377, 391], "highest_longitudinal_frequency_at_gamma_cm-1": 399, "frequencies_at_zone_boundary_cm-1": {"q = (1/2, 0, 0)": [19, 23, 46, 46, 68, 73, 80, 82, 93, 97, 98, 112, 120, 124, 124, 124, 146, 161, 202, 218, 219, 228, 277, 284, 293, 295, 367, 377, 384, 398], "q = (0, 1/2, 0)": [24, 30, 34, 37, 69, 73, 80, 80, 84, 88, 107, 114, 118, 121, 131, 139, 143, 160, 198, 214, 230, 232, 266, 289, 298, 306, 368, 369, 390, 396], "q = (1/2, 1/2, 0)": [33, 36, 42, 46, 73, 78, 78, 79, 85, 96, 108, 109, 120, 123, 125, 133, 140, 159, 201, 217, 224, 228, 277, 284, 296, 298, 372, 379, 385, 387], "q = (1/2, 1/2, 1/2)": [34, 34, 46, 46, 74, 74, 86, 86, 95, 95, 99, 99, 117, 117, 134, 134, 150, 150, 215, 215, 227, 227, 286, 286, 294, 294, 369, 369, 387, 387], "q = (0, 0, 1/2)": [36, 36, 48, 48, 73, 73, 85, 85, 94, 94, 106, 106, 118, 118, 130, 130, 152, 152, 218, 218, 224, 224, 284, 284, 295, 295, 381, 381, 382, 382], "q = (0, 1/2, 1/2)": [38, 38, 46, 46, 78, 78, 88, 88, 94, 94, 98, 98, 118, 118, 135, 135, 149, 149, 218, 218, 225, 225, 279, 279, 295, 295, 372, 372, 388, 388], "q = (1/2, 0, 1/2)": [44, 44, 47, 47, 69, 69, 83, 83, 93, 93, 104, 104, 115, 115, 131, 131, 154, 154, 214, 214, 226, 226, 291, 291, 293, 293, 370, 370, 386, 386]}, "dispersion_cm-1": {"(ζ, 0, 0)": {"ζ = 0": [0, 0, 0, 43, 57, 74, 83, 88, 92, 93, 98, 111, 122, 126, 128, 129, 148, 161, 200, 215, 223, 230, 272, 289, 290, 297, 370, 377, 391, 394], "ζ = 1/4*": [13, 16, 32, 45, 63, 74, 82, 85, 92, 95, 98, 112, 122, 124, 126, 127, 147, 161, 201, 216, 222, 229, 274, 287, 291, 297, 369, 377, 387, 396], "ζ = 1/2": [19, 23, 46, 46, 68, 73, 80, 82, 93, 97, 98, 112, 120, 124, 124, 124, 146, 161, 202, 218, 219, 228, 277, 284, 293, 295, 367, 377, 384, 398]}, "(0, ζ, 0)": {"ζ = 0": [0, 0, 0, 43, 57, 74, 83, 88, 92, 93, 98, 111, 119, 126, 128, 134, 148, 162, 198, 215, 230, 232, 266, 289, 297, 307, 370, 371, 391, 395], "ζ = 1/4*": [13, 19, 25, 41, 62, 76, 81, 84, 86, 90, 105, 111, 118, 126, 128, 136, 146, 161, 198, 215, 230, 232, 266, 289, 298, 306, 369, 370, 390, 396], "ζ = 1/2": [24, 30, 34, 37, 69, 73, 80, 80, 84, 88, 107, 114, 118, 121, 131, 139, 143, 160, 198, 214, 230, 232, 266, 289, 298, 306, 368, 369, 390, 396]}, "(0, 0, ζ)": {"ζ = 0": [0, 0, 0, 43, 59, 74, 83, 88, 92, 93, 103, 111, 126, 128, 129, 137, 148, 161, 213, 215, 223, 230, 289, 290, 290, 297, 370, 377, 390, 391], "ζ = 1/4*": [20, 23, 39, 47, 62, 75, 83, 88, 93, 93, 102, 109, 120, 124, 130, 134, 151, 157, 214, 218, 223, 228, 285, 286, 291, 299, 374, 378, 387, 389], "ζ = 1/2": [36, 36, 48, 48, 73, 73, 85, 85, 94, 94, 106, 106, 118, 118, 130, 130, 152, 152, 218, 218, 224, 224, 284, 284, 295, 295, 381, 381, 382, 382]}}, "density_of_states": {"bin_width_cm-1": 20, "percent_of_modes": [1, 6, 7, 8, 13, 10, 9, 6, 0, 0, 6, 7, 0, 2, 10, 1, 0, 0, 7, 7]}, "mean_frequency_cm-1": 174, "mean_frequency_by_element_cm-1": {"Hf": 122, "Cl": 187}, "debye_temperature_of_the_mean_frequency_K": 333, "widest_gap_cm-1": 56, "branch_groups": [{"branches": 18, "range_cm-1": [0, 162], "kinetic_energy_percent": {"Cl": 74, "Hf": 26}}, {"branches": 4, "range_cm-1": [198, 232], "kinetic_energy_percent": {"Cl": 95}}, {"branches": 4, "range_cm-1": [266, 311], "kinetic_energy_percent": {"Cl": 88, "Hf": 12}}, {"branches": 4, "range_cm-1": [367, 399], "kinetic_energy_percent": {"Cl": 86, "Hf": 14}}], "zero_point_energy_meV_per_atom": 32.3, "vibrational_free_energy_meV_per_atom": {"50 K": 31, "100 K": 26, "200 K": 3, "298 K": -29, "600 K": -172, "1000 K": -421}, "vibrational_entropy_J_per_K_mol_atoms": {"50 K": 6.1, "100 K": 14.6, "200 K": 27.6, "298 K": 36.4, "600 K": 53.2, "1000 K": 65.7}, "isochoric_heat_capacity_J_per_K_mol_atoms": {"50 K": 9.0, "100 K": 15.6, "200 K": 21.3, "298 K": 23.1, "600 K": 24.4, "1000 K": 24.8}, "isochoric_specific_heat_at_298_K_J_per_g_K": 0.36, "mean_on_site_force_constant_N_per_m": {"Hf": 282, "Cl": 98}, "rms_displacement_along_one_axis_at_298_K_Å": null, "rms_displacement_along_one_axis_at_0_K_Å": {"Hf": 0.039, "Cl": 0.064}, "rms_displacement_by_axis_at_298_K_Å": null}, "measured": ["The measured heat capacity is 24.1 J/(K·mol of atoms), at 298.15 K (quoted by the CRC Handbook of Chemistry and Physics, 2000).", "The measured standard entropy is 38.16 J/(K·mol of atoms), at 298.15 K (quoted by the CRC Handbook of Chemistry and Physics, 2000).", "A measured heat capacity is at constant pressure, and so tends to lie above one at constant volume. It also includes any share of the spins and of the conduction electrons.", "A measured entropy includes any share of the spins and of the conduction electrons, and what expansion adds, which a value at a fixed volume leaves out.", "Measured: heat capacity 120.5 J/(mol K), or 24.1 J/(K·mol of atoms) (single crystal, 298 K).", "Measured: heat capacity 120.46 J/(mol K) (298 K).", "Measured: standard entropy 190.8 J/(mol K) (298.15 K, evaluated compilation).", "Measured: standard entropy 190.9 J/(mol K) (298 K)."], "ground_state": {"method": "r²SCAN+rVV10", "program": "dft", "energy_above_hull_meV_per_atom": 0, "magnetic_order": "none"}, "notes_on_the_results": {"notes": ["The zone's boundary is listed only where a wave doubles the cell. The softest mode there has 59% of its kinetic energy on Hf and 41% on Cl, and moves the atoms mostly along c.", "In the interpolation, a few waves near zero frequency give 15% of the atoms' mass-weighted mean square displacement when warm. So the displacements at 298 K are unsettled and may be far off, and those at 0 K and the sums at 50 to 200 K are less sure than the rest.", "The displacements at 0 K are rough, since they rest on long waves that slide layers, chains or molecules past one another.", "The dispersion's lines are in the reciprocal axes of the conventional cell, and run from Γ up to the wave that doubles the primitive cell. A point with * is interpolated, which is least sure for the lowest branches, and can make a real mode imaginary. At ζ = 0 the longitudinal modes have their shift for that direction. Here the interpolation may well make the lowest modes too soft."]}, "run_times": {"this_property": ["r²SCAN+rVV10 single point, 17 runs (10 atoms, 48 k-points): 11 to 23 s each on 4 vCPUs (AMD EPYC), summing to 4.8 min.", "r²SCAN+rVV10 single point, 56 runs (20 atoms, 24 k-points): 9 to 14 s each on 16 vCPUs, summing to 11 min.", "r²SCAN DFPT permittivity and Born charges with their ground state (10 atoms, 40 k-points, further k-points of its own for the field's response): 9 s on 16 vCPUs (AMD EPYC).", "phonopy, phonon spectrum and thermal properties from given force constants (10 atoms): 3 s on 4 vCPUs (Intel Xeon).", "phonopy, phonon density of states from given force constants (10 atoms): 2 s on 4 vCPUs (Intel Xeon).", "phonopy, phonon dispersion from given force constants (10 atoms): 1 s on 4 vCPUs (AMD EPYC).", "Together these used 3.3 vCPU-hours."]}}